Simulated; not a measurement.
{"formula": "V2CoPt2", "space_group": "C2/m", "property": "magnetic ground state among collinear orders", "method": {"name": "r²SCAN", "program": "dft", "known_error": "On metals of V to Ni other than oxides and halides in our tests, it told rightly whether a magnet has a net moment or is an antiferromagnet in 82 of 96, made strong magnets' net moments 14% too large on average, and gave moments to 13 of 22 that have no magnetic order. Its competing phases and elements may have used any of our builds. Put on one zero, their energies agreed within 0.13 meV per atom in nine of ten, but about one magnetic run in fifty ended in another state."}, "notes": ["The moments are spins alone, and a site's is that within a sphere whose radius is about 0.4 of its atom's shortest bond.", "The values with spin–orbit coupling rest on a further run, with no atom moved and the spins started along c. All the others leave it out.", "r²SCAN puts the magnetic metals Cr, Fe and Co too low in energy beside many of their compounds, so one that has been made can seem unstable, most of all where that element is among its competing phases.", "Plain r²SCAN's moments in the antiferromagnetic metals that we tested were about right where the measured ones are large, but 1 to 2 μB too high where those are about 2 μB or less. Plain r²SCAN also gives moments, small or large, to many metals that have no magnetic order."], "caution": "Some of these results are doubtful; see the notes after them.", "structure": {"cell": {"a": 8.532, "b": 3.799, "c": 5.934, "beta": 134.48}, "sites": [["V", "4i", 0.4121, 0, 0.6225], ["Co", "2a", 0, 0, 0], ["Pt", "4i", 0.2045, 0, 0.7949]], "relaxed_in": "r²SCAN", "starting_structure": "a calculated one from the Alexandria database"}, "values": {"magnetic_order": "antiferromagnetic", "kind_of_order_is_decided_in_this_method": true, "net_moment_μB_per_formula_unit": 0.0, "site_moments_μB": {"V": [1.12, -1.12], "Co": [1.67, -1.67]}, "with_spin_orbit": {"sizes_of_spin_moments_μB": {"V": 1.1, "Co": 1.66}}, "without_it_on_the_same_k_points": {"sizes_of_spin_moments_μB": {"V": 1.12, "Co": 1.67}}, "list_of_orders": [{"order": "the ground state's order (spins opposed in half of the Co–V pairs at 2.60 Å, 1/3 of the V–V pairs at 2.75 Å and all at 3.60 Å)", "energy_meV_per_magnetic_atom": -33}, {"order": "spins opposed in half of the Co–V pairs at 2.60 Å, 1/3 of the V–V pairs at 2.75 Å and none at 3.60 Å (0.9 μB on V)", "energy_meV_per_magnetic_atom": -12.3}, {"order": "spins opposed in half of the Co–V pairs at 2.60 Å, 2/3 of the V–V pairs at 2.75 Å and all at 3.60 Å (0.8 μB on V)", "energy_meV_per_magnetic_atom": -5.4}, {"order": "spins opposed in all of the Co–V pairs at 2.60 Å, 2/3 of the V–V pairs at 2.75 Å and none at 3.60 Å (0.9 μB on V)", "energy_meV_per_magnetic_atom": -3.9}, {"order": "parallel spins (0.4 μB on V)", "energy_meV_per_magnetic_atom": 0}, {"order": "Co opposed to V (spins opposed in all of the Co–V pairs at 2.60 Å, none of the V–V pairs at 2.75 Å and none at 3.60 Å) (0.8 μB on V)", "energy_meV_per_magnetic_atom": 2.0}]}, "ground_state": {"method": "r²SCAN", "program": "dft", "energy_above_hull_meV_per_atom": 116}, "notes_on_the_results": {"notes": ["By their coarse meshes of k-points, the list's energies can be several meV off.", "Spins are opposed in half of the Co–V pairs at 2.61 Å and in none of the V–V pairs at 2.72 Å.", "This is the lowest state found from 11 collinear starts. The list's distances and energies, per V or Co atom, are from rougher runs with fewer k-points, on the structure relaxed from parallel spins. With the two compared states relaxed and with the full k-points, this state lies 37 meV per V or Co atom below parallel spins. The list leaves out further states, from −4.3 up.", "In its magnetic order, a distortion strains the crystal by up to 0.3% and shifts atoms by up to 0.02 Å, which is averaged out in the structure that is given."]}}